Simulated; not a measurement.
{"film": "amorphous TeO₂", "guest": "Na", "method": "Plane-wave PAW DFT in our DFT code, at Γ, in fixed periodic cells with one added atom of the guest. Many starts were proposed by a learned potential, and r²SCAN found every structure here, with a cutoff of 330 eV, coarse grids and a held total spin. Energies are single points at those structures, with a free spin and the program's search for lower electronic states, in r²SCAN, r²SCAN+rVV10 and PBEsol at 570 eV, and in HSE06 and DD-PBE0 at 510 eV. (The cutoffs are smooth, and the program's warnings quote their upper ends, 10% higher.) Another method may prefer another site, spin or path than r²SCAN's. DD-PBE0 is PBE0 with 1/ε∞ of exact exchange, here 0.22. A full shell with a wide gap was tested for a magnetic state only in r²SCAN. There is no spin–orbit coupling, and no thermal or zero-point term. A cell's highest filled and lowest empty Kohn–Sham levels are given where they lie at the guest, shifted for its images, which can put them outside the gap.", "cells": "The film is modelled by 6 periodic cells, with no surface, which were chosen from 8 for a low energy and a wide gap. First the learned potential PET-MAD-S 1.6 quenched them from the melt at a median rate of about 50 K/ps, with springs to keep hot anions from pairing. r²SCAN, in an earlier build of our DFT code, then aged each by keeping whichever of over 100 local disturbances lowered it, and r²SCAN+rVV10 relaxed it to zero stress. This record uses 2 of them.", "check_against_measurements": "We found no measured energy of solution or charge level to check these against. Ten ions' bonds in silica, two silicate glasses and As₂Se₃ were a mean of 3.7% from those in X-ray absorption, and mostly too long, which missed our mark of 3%. The measured ions have compensating charges nearby, which these lack, and six are in a glass of another composition.", "known_errors": "Cells scatter by a median 0.14 eV, and in 10 trials another seed's first search moved the stablest energy by a mean of 0.15 eV (each about 6% of a typical one), and at worst by 0.65 eV. In cells four times as large, 9 energies at charge +1 moved by a mean of 0.02 eV (about 1%), 16 at +2 by 0.10 eV (2%), and 10 at higher charges by 0.25 eV (5%), and at worst by 0.53 eV. About a tenth of charged sites have a potential that is centred away from the guest, and can be further off. VASP's r²SCAN, at the same structures, differed from 21 energies of solution by a mean of 0.04 eV (1.5%). A search twice as hard found a site over 0.1 eV lower for 16 of 81 charges, and ended that much higher for 3. Real films have rarer and deeper sites, and other defects, than a few small cells do, and their density may differ.", "film_alone": {"atoms_in_a_cell": {"O": 68, "Te": 34}, "density_g_per_cm3": 5.61, "r²SCAN_permittivity_at_Γ_as_a_median_of_three_cells": {"static": 24.56, "optical": 4.49}, "gap_at_Γ_eV": {"r²SCAN": 3.12, "r²SCAN+rVV10": 3.09, "PBEsol": 2.74, "HSE06": 3.91, "DD-PBE0": 4.42}}, "definitions": "An energy of solution is that of moving one atom from its own crystal (bcc Na, relaxed in each semilocal method on a dense mesh), or from the vacuum, to the lowest site found in a cell. Any electrons go to or from the middle of that method's gap. A real contact sets another Fermi level, and each eV higher adds the charge × 1 eV, so a negative energy needn't mean that the metal dissolves. A charge is the whole cell's, and needn't be the guest's oxidation state. Its images are corrected by Kumagai and Oba's scheme. Charges from 0 to +1 were tried. A learned potential relaxed over 100 starts in a cell, in its voids and its bonds, and at each charge r²SCAN relaxed the lowest few and some others. The guest replaces no atom, so a slow reaction with the film could end lower. A charge has values only if r²SCAN leaves no loose electron, hole or spin in the film in at least half of the cells, though the film's own bonds may take up or give a pair of electrons. A level under 0 or over the gap lies in a band. Two of the film's atoms count as bonded up to 0.33 Å over their covalent radii's sum, unless both are Si, Ge, B or P and they share two or more N, O or C neighbours. A bond is listed as broken or made only if their distance also changes by over 0.5 Å, and a metal's contacts with metals, Si or Ge aren't listed.", "stablest_charge_at_mid-gap": {"r²SCAN": "+1", "r²SCAN+rVV10": "+1", "PBEsol": "+1", "HSE06": "+1", "DD-PBE0": "+1"}, "its_mean_energy_of_solution_eV": {"from_its_crystal": {"r²SCAN": -2.36, "r²SCAN+rVV10": -2.49, "PBEsol": -2.28}, "from_the_free_atom": {"r²SCAN": -3.44, "r²SCAN+rVV10": -3.62, "PBEsol": -3.43, "HSE06": -3.34, "DD-PBE0": -3.32}}, "references'_moments_μB": {"the_free_atom": 1.0}, "methods_agree_on": {"the_sign_from_its_crystal": true, "the_sign_from_the_free_atom": true}, "by_charge": {"+1": {"mean_from_its_crystal_eV": {"r²SCAN": -2.36, "r²SCAN+rVV10": -2.49, "PBEsol": -2.28}, "mean_from_the_free_atom_eV": {"r²SCAN": -3.44, "r²SCAN+rVV10": -3.62, "PBEsol": -3.43, "HSE06": -3.34, "DD-PBE0": -3.32}, "r²SCAN_lowest_sites": {"cell 1": {"from_its_crystal_eV": -2.33, "charge_correction_in_that_eV": 0.08, "film's_bonds_changed": "none", "neighbours_Å": "O 2.23, O 2.43, O 2.46, O 2.51, O 2.52, O 2.87", "guest's_Bader_charge_e": 0.89, "cell's_moment_μB": 0, "atoms_within_3.6_Å_of_the_guest_xyz": "O 1.76 -0.31 1.33; O -1.09 0.74 2.04; O 1.66 1.82 -0.04; O -2.17 -1.16 0.48; O -1.56 0.24 -1.97; O 0.45 -2.60 1.14; O 2.39 0.06 -2.02; Te -0.79 -1.31 -2.74; Te -2.14 2.40 -0.72; Te -2.64 -0.43 2.16; O 1.02 2.32 2.43; Te 2.74 1.54 1.60; O 1.04 2.26 -2.59"}, "cell 2": {"from_its_crystal_eV": -2.39, "charge_correction_in_that_eV": 0.07, "film's_bonds_changed": {"made": {"Te–O": 1}}, "neighbours_Å": "O 2.26, O 2.34, O 2.38, O 2.51, O 2.54, O 2.73, Te 3.49", "guest's_Bader_charge_e": 0.89, "cell's_moment_μB": 0, "atoms_within_3.6_Å_of_the_guest_xyz": "O -1.87 -0.76 1.01; O 2.25 -0.49 -0.45; O -1.05 2.04 -0.61; O -0.35 1.71 1.80; O 1.23 -0.75 2.09; O -0.88 0.31 -2.57; Te -2.29 0.64 2.15; Te 2.93 -0.47 1.30; O 2.69 1.39 1.45; Te 0.02 3.28 0.80; Te -2.71 -1.96 -0.87; Te 2.03 -1.94 -2.06; Te 1.69 1.65 -2.58"}}}}, "charges_with_no_value": {"0": "In r²SCAN an electron lies in the film, away from the guest, in most or all of the cells."}, "run_times": ["the guest's starting places, by geometry alone, 2 runs: 7 s each on 4 vCPUs (Intel Xeon).", "relaxations with a learned potential, and not DFT, 8 runs (103 atoms): 7 to 23 s each on one shared H100.", "relaxations at each charge, in r²SCAN at the searches' cutoff, in our DFT code, 2 runs (103 atoms): 747 to 1,096 s each on 8 vCPUs (AMD EPYC 9755).", "single points in r²SCAN, then r²SCAN+rVV10, then PBEsol, with the search for lower states, in our DFT code, 4 runs (102 to 103 atoms): 82 to 130 s each on 8 vCPUs (AMD EPYC, Intel Xeon).", "single points in HSE06, then DD-PBE0, with the search for lower states, in our DFT code, 2 runs (102 atoms): 13 to 18 s each on one H200.", "single points in HSE06, then DD-PBE0, with the search for lower states, in our DFT code, 2 runs (103 atoms): 15 to 28 s each on one H100.", "relaxations of the film with the guest taken out, in r²SCAN at the searches' cutoff, in our DFT code, 2 runs (102 atoms): 450 to 479 s each on 4 vCPUs (Intel Xeon).", "single points in r²SCAN, with the search for lower states, in our DFT code (102 atoms): 100 s on 8 vCPUs (Intel Xeon).", "the free atom in r²SCAN, in our DFT code (1 atoms): 24 s on 8 vCPUs (AMD EPYC).", "the free atom in r²SCAN+rVV10, in our DFT code (1 atoms): 30 s on 8 vCPUs (AMD EPYC).", "the free atom in PBEsol, in our DFT code (1 atoms): 10 s on 8 vCPUs (AMD EPYC).", "the free atom in HSE06, in our DFT code (1 atoms): 23 s on 8 vCPUs (AMD EPYC).", "the free atom in DD-PBE0, in our DFT code (1 atoms): 25 s on 8 vCPUs (AMD EPYC).", "the guest's own crystal, relaxed in r²SCAN, in our DFT code (1 atoms): 10 s on 8 vCPUs (AMD EPYC).", "the guest's own crystal, relaxed in r²SCAN+rVV10, in our DFT code (1 atoms): 10 s on 8 vCPUs (AMD EPYC).", "the guest's own crystal, relaxed in PBEsol, in our DFT code (1 atoms): 8 s on 8 vCPUs (AMD EPYC)."]}